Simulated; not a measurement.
{"formula": "Y4Ag3In", "space_group": "R-3m", "property": "plasma frequency and Fermi velocity", "method": {"name": "r²SCAN", "program": "The DFT code and BoltzTraP2 26.3.1", "known_error": "In our tests on 28 metals, its plasma frequencies missed the measured ones by 13% in the median and were mostly too high, most of all in the magnets Fe and FeSn, at 1.7 and 2.6 times the measured."}, "notes": ["BoltzTraP2 interpolated the bands from 826 irreducible k-points. The sums over the Fermi surface are at 300 K, without spin–orbit coupling. The plasma frequency is Drude's, unscreened. All electrons are taken to have one mean free path λ, which isn't calculated. Correlations that make electrons heavier are left out."], "structure": {"cell": {"a": 5.183, "c": 25.375}, "sites": [["Y", "6c", 0, 0, 0.1217], ["Y", "6c", 0, 0, 0.372], ["Ag", "3a", 0, 0, 0], ["Ag", "6c", 0, 0, 0.2478], ["In", "3b", 0, 0, 0.5]], "relaxed_in": "r²SCAN", "starting_structure": "a calculated one from the Alexandria database"}, "values": {"plasma_frequency_eV": 3.73, "rms_fermi_velocity_1e5_m_per_s": 4.22, "resistivity_times_mean_free_path_1e-16_ohm_m2": 16.1, "lowest_plasma_frequency_eV": 3.71, "highest_plasma_frequency_eV": 3.76, "resistivity_times_mean_free_path_along_best_axis_1e-16_ohm_m2": 16.0, "resistivity_times_mean_free_path_along_worst_axis_1e-16_ohm_m2": 16.2}, "ground_state": {"method": "r²SCAN", "program": "dft", "energy_above_hull_meV_per_atom": 7, "magnetic_order": "none"}, "notes_on_the_results": {"notes": ["The plasma frequency is 3.71 eV in the ab plane and 3.76 along c, with a root mean square of 3.73. On their own k-mesh, these sums have 0.73 states per eV and atom at the Fermi level.", "The resistivity times λ is 16.2 × 10⁻¹⁶ Ω m² in the ab plane and 16.0 along c, with a harmonic mean of 16.1."]}, "run_times": {"this_property": ["r²SCAN single point with band energies (8 atoms, 256 k-points, bands at 48 k-points): 16 s on 4 vCPUs (AMD EPYC).", "r²SCAN single point with band energies, 6 runs (8 atoms, 256 k-points): from 9 s (bands at 132 k-points) to 24 s (bands at 290 k-points) on 16 vCPUs, summing to 1.7 min.", "BoltzTraP2, band interpolation and Boltzmann transport, 4 runs (8 atoms, 6 bands): from 4 s (48 irreducible k-points) to 8 s (826 irreducible k-points) on 4 vCPUs (AMD EPYC), summing to 21 s.", "Together these used 29 vCPU-minutes."]}}